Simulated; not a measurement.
{"formula": "CuHg2GaSe4", "space_group": "I-42m", "property": "surface energy and work function", "of": {"face": "(1 1 0)", "terminations": ["CuGaSe2, with Hg2Se2 at 2.05 Å beneath it as cut", "Hg2Se2, with CuGaSe2 at 2.05 Å beneath it as cut"]}, "method": {"name": "r²SCAN+rVV10 on a slab", "program": "dft", "known_error": "In our r²SCAN tests, work functions were 0.2 eV too low on average and up to 0.7 (37 faces of 16 crystals), and five elements' mean surface energies within 21% of measurement; compounds' are untested."}, "notes": ["The surface stress is rough: in our test on one face of a metal, it went from 0.8 to 1.9 N/m with the mesh and the thickness.", "The cut breaks 4.1 Hg–Se (2.65 Å), 2.0 Cu–Se (2.41 Å) and 2.0 Ga–Se (2.43 Å) bonds per nm², for the two new faces together.", "The slab's two sides differ, so its energy and stress are their means, and any pair of numbers is in the order of the terminations.", "The slab is bare and stoichiometric. A learned potential (PET-OMat) chose its cut and starting positions, from which r²SCAN+rVV10 relaxed it, with its middle held. A reconstruction may have been missed, and no other thickness was tried.", "The values leave out spin–orbit coupling.", "The remaining notes are on the crystal's structure and ground state.", "r²SCAN+rVV10 puts Cu's and Ag's filled d levels too high, so such a compound's gap is typically 0.6 to 1.1 eV too narrow, and can close."], "caution": "Some of these results are doubtful; see the notes after them.", "values": {"mean_surface_energy_J_per_m2": 0.42, "work_function_eV": null, "mean_tensile_surface_stress_averaged_over_directions_N_per_m": 0.4, "outer_atoms_move_out_from_slab_middle_A": [{"Cu": -0.54, "Se": 0.24, "Ga": -0.52}, {"Se": {"least": -0.03, "greatest": 0.29}, "Hg": -0.56}]}, "structure": {"cell": {"a": 5.789, "c": 11.952}, "sites": [["Cu", "2a", 0, 0, 0], ["Hg", "4d", 0, 0.5, 0.25], ["Ga", "2b", 0, 0, 0.5], ["Se", "8i", 0.2486, 0.2486, 0.1085]], "relaxed_in": "r²SCAN+rVV10", "starting_structure": "a calculated one, made by putting other elements into a structure from the Materials Project or the Crystallography Open Database and relaxing it with the learned potential PET-OMat", "slab": {"atoms": 24, "thickness_A": 12.3, "surface_cell": {"a": 7.24, "b": 7.24, "gamma": 111.2}}}, "ground_state": {"method": "r²SCAN+rVV10", "program": "dft", "energy_above_hull_meV_per_atom": 24, "magnetic_order": "none"}, "notes_on_the_results": {"notes": ["The crystal has next to no gap, but the slab has one of 0.59 eV, and its Fermi level is taken at the middle of that. So its levels are unreliable, and aren't given as values.", "Another cut of this face gives 0.48 J/m²."]}, "run_times": {"this_property": ["The learned potential PET-OMat, first guess at the structure, which DFT may not use (8 atoms): 10 s on 4 vCPUs (Intel Xeon).", "The learned potential PET-OMat, screening and relaxations of candidate slabs, 3 runs (at most 112 atoms): from 24 s (1 face) to 5.1 min (13 faces) on 16 vCPUs, summing to 6.6 min.", "r²SCAN+rVV10 relaxation in a fixed cell (24 atoms, 49 k-points, cell with vacuum, 4 steps): 43 s on 16 vCPUs (AMD EPYC).", "r²SCAN+rVV10 single point, 3 runs: from 2.0 min (8 atoms, 1,024 k-points) to 2.4 min (8 atoms, 1,100 k-points) on 4 vCPUs (Intel Xeon), summing to 6.7 min.", "r²SCAN+rVV10 single point (16 atoms, 650 k-points): 81 s on 16 vCPUs (AMD EPYC).", "r²SCAN+rVV10 single point with band energies (24 atoms, 100 k-points, bands at 28 k-points, cell with vacuum): 89 s on 16 vCPUs (AMD EPYC).", "r²SCAN+rVV10 relaxation in a fixed cell, 3 runs (cell with vacuum): from 78 s (24 atoms, 25 k-points, 6 steps) to 4.7 min (48 atoms, 21 k-points, 7 steps) on 16 vCPUs (Intel Xeon), summing to 7.8 min.", "r²SCAN+rVV10 single point, 3 runs (cell with vacuum): from 84 s (24 atoms, 64 k-points) to 4.7 min (48 atoms, 50 k-points) on 16 vCPUs (Intel Xeon), summing to 8.0 min.", "r²SCAN+rVV10 single point with band energies, 3 runs (cell with vacuum): from 1.8 min (24 atoms, 64 k-points, bands at 20 k-points) to 6.4 min (48 atoms, 50 k-points, bands at 18 k-points) on 16 vCPUs (Intel Xeon), summing to 10 min.", "Together these used 10 vCPU-hours.", "These runs were for 4 cuts of its faces together."]}}